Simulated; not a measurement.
{"formula": "AgOCN", "space_group": "P2_1/m", "property": "electronic permittivity and Born charges", "method": {"name": "HSE06 perturbation theory, with the ions held, on the structure from r²SCAN+rVV10", "program": "dft", "known_error": "In our tests of HSE06 on 19 crystals without moments, the electronic permittivity was typically 2% from the measured one, and at worst 35% too low."}, "notes": ["The indices and the reflectance, at normal incidence, hold well below the gap and above the vibrations, and the polarisability is by Clausius and Mossotti's relation. A single permittivity is a mean over directions, and the single index and the reflectance follow from the mean electronic permittivity. The principal indices are listed lowest first, and the birefringence is their spread.", "Tensors have x along a and y in the plane of a and b, and a Born tensor is that of the atom at its site's listed position, with a row for each direction of the field.", "The structure's stability wasn't tested in HSE06.", "The remaining notes are on the crystal's structure and ground state.", "r²SCAN+rVV10 puts Cu's and Ag's filled d levels too high, so such a compound's gap is typically 0.6 to 1.1 eV too narrow, and can close."], "caution": "The crystal's structure or ground state is in some doubt; see the notes after the results.", "values": {"electronic_permittivity": 3.28, "refractive_index": 1.81, "principal_refractive_indices": [1.672, 1.729, 2.015], "birefringence": 0.343, "reflectance_below_the_gap": 0.083, "electronic_polarisability_Å3_per_formula_unit": 5.78, "electronic_permittivity_tensor": [[2.97, 0, 0.44], [0, 2.99, 0], [0.44, 0, 3.88]], "born_charges_e": [{"site": "Ag", "mean": 1.11, "tensor": [[0.97, 0, 0.06], [0.05, 1.02, 0.13], [-0.04, 0.03, 1.34]]}, {"site": "C", "mean": 1.66, "tensor": [[0.9, 0, 1.13], [0, 0.21, 0], [1.56, 0, 3.88]]}, {"site": "O", "mean": -1.39, "tensor": [[-0.8, 0, -0.74], [0, -0.49, 0], [-0.89, 0, -2.88]]}, {"site": "N", "mean": -1.37, "tensor": [[-1.06, 0, -0.45], [0, -0.73, 0], [-0.63, 0, -2.33]]}]}, "structure": {"cell": {"a": 3.275, "b": 6.113, "c": 5.605, "beta": 86.42}, "sites": [["Ag", "2a", 0, 0, 0], ["C", "2e", 0.3187, 0.25, 0.4239], ["O", "2e", 0.4404, 0.25, 0.6192], ["N", "2e", 0.2046, 0.25, 0.2248]], "relaxed_in": "r²SCAN+rVV10", "starting_structure": "a measured one from the Crystallography Open Database"}, "ground_state": {"method": "r²SCAN+rVV10", "program": "dft", "energy_above_hull_meV_per_atom": 241, "magnetic_order": "none"}, "notes_on_the_results": {"notes": ["The remaining notes are on the crystal's structure and ground state.", "Its volume ends 6% smaller than in the measured structure from which it began. The calculation leaves out thermal and zero-point expansion.", "Learned potentials relaxed some other structures of this formula and put them higher, and DFT didn't calculate them, so one may still be lower."]}, "run_times": {"this_property": ["HSE06 single point (8 atoms, 24 k-points): 12 s on 16 vCPUs (AMD EPYC).", "HSE06 DFPT permittivity and Born charges with their ground state (8 atoms, 24 k-points, 96-point k-mesh for the field's response in a reduced basis, 24-point k-mesh for the exact exchange in that response): 11 min on 16 vCPUs (AMD EPYC).", "Together these used 2.9 vCPU-hours."]}}